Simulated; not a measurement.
{"formula": "CsLiF2", "space_group": "C2/c", "property": "band gap", "method": {"name": "HSE06, without phonons or spin–orbit coupling, but for the values that name the coupling", "program": "dft"}, "notes": ["HSE06's band edges were sought on its k-mesh, at points where the ground state's bands lie at or near their edges, and where its own levels pointed to a narrower gap. So a place that symmetry doesn't fix is usually taken from those bands, and is only rough.", "Coordinates of k are in the reciprocal axes of the conventional cell."], "structure": {"cell": {"a": 5.999, "b": 11.65, "c": 8.116, "beta": 93.58}, "sites": [["Cs", "8f", 0.239, 0.0919, 0.4305], ["Li", "8f", 0.2466, 0.2005, 0.8613], ["F", "4e", 0, 0.3219, 0.25], ["F", "4e", 0, 0.8637, 0.25], ["F", "8f", 0.2264, 0.356, 0.9231]], "relaxed_in": "r²SCAN", "starting_structure": "a measured one from the Crystallography Open Database"}, "values": {"band_gap_eV": 8.56, "gap_type": "indirect", "valence_top_at": "near k = (0.21, 0.88, 0.04)", "conduction_bottom_at": "Γ", "least_direct_gap_eV": 8.59, "least_direct_gap_at": "Γ", "band_gap_with_spin_orbit_eV": 8.55}, "ground_state": {"method": "r²SCAN", "program": "dft", "energy_above_hull_meV_per_atom": 0, "band_gap_eV": 7.4, "magnetic_order": "none"}, "notes_on_the_results": {"notes": ["The gap with spin–orbit coupling is HSE06's, less the 0.01 eV that the coupling takes from the gap in r²SCAN on this structure."], "on_the_method": {"known_error": "In our tests on 19 halides to which it gave over 6 eV, HSE06 was 2 eV narrower than the measured gap on average."}}, "run_times": {"this_property": ["HSE06 single point with band energies (16 atoms, 24 k-points, bands at 4 k-points): 22 s on 16 vCPUs (AMD EPYC).", "r²SCAN+SOC single point with band energies (16 atoms, 45 k-points, with a search for the band edges over many further k-points): 12 s on 16 vCPUs (AMD EPYC).", "Together these used 9.1 vCPU-minutes.", "Of these, the runs added for a study of the band edges with spin–orbit coupling (methods run: r²SCAN+SOC) used 3.2 vCPU-minutes.", "A calculation may also rest on runs that weren't added for it."]}}